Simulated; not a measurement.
{"formula": "Mn3O5F", "space_group": "P-1", "property": "magnetic ground state among collinear orders", "method": {"name": "r²SCAN+U (U = 1.7 eV on Mn)", "program": "dft", "known_error": "On oxides and halides with a U in our tests, it told rightly whether a magnet has a net moment or is an antiferromagnet in 158 of 184, missed measured ordered moments by 0.3 μB on average, and gave an order to 10 of 11 that really have none. Its competing phases and elements may have used any of our builds. Put on one zero, their energies agreed within 0.13 meV per atom in nine of ten, but about one magnetic run in fifty ended in another state."}, "notes": ["The moments are spins alone, and a site's is that within a sphere whose radius is about 0.4 of its atom's shortest bond.", "A label such as Mn1 counts that element's sites, in the structure's order.", "The polarisation is averaged over about 0.1 eV."], "caution": "Some of these results are doubtful; see the notes after them.", "values": {"magnetic_order": "ferromagnetic", "kind_of_order_is_decided_in_this_method": false, "net_moment_μB_per_formula_unit": 10.0, "magnetisation_T": 1.32, "site_moments_μB": {"Mn1": 2.98, "Mn2": 3.38, "Mn3": 2.85, "Mn4": 2.76, "O1": -0.04, "O2": -0.05, "O3": -0.09, "O4": -0.05, "O5": -0.04, "F": 0.03}, "spin_polarisation_at_fermi_level_percent": 100, "whole_band_gap_of_the_insulating_spin_eV": 2.49, "list_of_orders": [{"order": "parallel spins", "energy_meV_per_magnetic_atom": 0}, {"order": "spins opposed in none of the Mn3–Mn3 pairs at 2.82 Å, none of the Mn1–Mn4 pairs at 2.94 Å, none of the Mn4–Mn4 pairs at 3.00 Å, none of the Mn2–Mn3 pairs at 3.02 Å, half of the Mn3–Mn4 pairs at 3.42 Å, half of the Mn1–Mn3 pairs at 3.48 Å, half of the Mn3–Mn4 pairs at 3.48 Å and none of the Mn1–Mn3 pairs at 3.56 Å", "energy_meV_per_magnetic_atom": 9.1}, {"order": "spins opposed in none of the Mn3–Mn3 pairs at 2.82 Å, none of the Mn1–Mn4 pairs at 2.94 Å, none of the Mn4–Mn4 pairs at 3.00 Å, none of the Mn2–Mn3 pairs at 3.02 Å, all of the Mn3–Mn4 pairs at 3.42 Å, all of the Mn1–Mn3 pairs at 3.48 Å, all of the Mn3–Mn4 pairs at 3.48 Å and none of the Mn1–Mn3 pairs at 3.56 Å", "energy_meV_per_magnetic_atom": 9.5}, {"order": "spins opposed in all of the Mn3–Mn3 pairs at 2.82 Å, none of the Mn1–Mn4 pairs at 2.94 Å, all of the Mn4–Mn4 pairs at 3.00 Å, none of the Mn2–Mn3 pairs at 3.02 Å, half of the Mn3–Mn4 pairs at 3.42 Å, none of the Mn1–Mn3 pairs at 3.48 Å, none of the Mn3–Mn4 pairs at 3.48 Å and all of the Mn1–Mn3 pairs at 3.56 Å", "energy_meV_per_magnetic_atom": 36}]}, "structure": {"cell": {"a": 5.333, "b": 5.377, "c": 6.886, "alpha": 73.49, "beta": 72.95, "gamma": 73.65}, "sites": [["Mn", "1a", 0, 0, 0], ["Mn", "1b", 0, 0, 0.5], ["Mn", "2i", 0.3486, 0.3339, 0.1594], ["Mn", "2i", 0.3568, 0.307, 0.6686], ["O", "2i", 0.1088, 0.0957, 0.7046], ["O", "2i", 0.2389, 0.2277, 0.9627], ["O", "2i", 0.3054, 0.6895, 0.0013], ["O", "2i", 0.3586, 0.9826, 0.3304], ["O", "2i", 0.4318, 0.4398, 0.3717], ["F", "2i", 0.0334, 0.6065, 0.6811]], "relaxed_in": "r²SCAN+U (U = 1.7 eV on Mn)", "starting_structure": "a calculated one from the Materials Project"}, "ground_state": {"method": "r²SCAN+U", "program": "dft", "energy_above_hull_meV_per_atom": 33}, "notes_on_the_results": {"notes": ["By their coarse meshes of k-points, the list's energies can be several meV off.", "This is the lowest state found from 35 collinear starts. The list's distances and energies, per Mn, are from rougher runs with fewer k-points, on the structure relaxed from parallel spins. The list leaves out further states, from +15.3 up.", "The electrons with a U may settle in several states, and this is the lowest that a search found in this cell.", "It is a half-metal, with its gap in the minority spin.", "The crystal comes out as a metal with its U, which suits insulators: a U favours moments, and an order of charges or orbitals that would open a gap can be missed."]}}